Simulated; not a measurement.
{"formula": "LiTaF6", "space_group": "R-3", "property": "point defect", "of": {"defect": "interstitial F"}, "method": {"name": "HSE06 supercell at one k-point, with the atoms held where r²SCAN left them after a search in PBEsol, and corrected for its size", "program": "VASP 6.6.1, with our DFT code for the band gap and the permittivities, and pydefect 0.10.1 for the correction"}, "notes": ["Charges from +1 to −1 were calculated, in a supercell of 64 atoms whose images lie 10.4 Å apart. There, at one mean-value k-point, away from Γ, VASP relaxed nine defect structures with PBEsol, and then, with r²SCAN, the best at each charge that the defect held. A relaxation stops, often at its first step in the second functional, once it is predicted to gain under 4 meV more in the first or 8 meV in the second, and that gain is counted. One that runs out of steps may have up to 50 meV left. The size correction (after Kumagai and Oba) uses a static permittivity of 6.0 to 6.3 by axis.", "Each charge's spin was chosen at a k-point that splits degenerate levels, and in PBEsol unless another came close there, so a higher one may be the true one. Only its likeliest places were calculated, so a lower one may have been missed. Only the nearest neighbours are listed, so longer bonds may be left out.", "The remaining notes are on the crystal's structure and ground state.", "The gap of a halide in r²SCAN is typically 25 to 35% too narrow, by our tests.", "With spin–orbit coupling a gap in r²SCAN is usually too narrow, so it needn't be nearer the real one than the gap without."], "caution": "Some of these results are doubtful; see the notes after them.", "structure": {"cell": {"a": 5.205, "c": 13.618}, "sites": [["Li", "3a", 0, 0, 0], ["Ta", "3b", 0, 0, 0.5], ["F", "18f", 0.0088, 0.4023, 0.2475]], "relaxed_in": "r²SCAN", "starting_structure": "a calculated one from the Materials Project"}, "values": {"host_band_gap_eV": 8.61, "stable_charges": [1, 0, -1], "transition_levels": [{"charges": "+1/0", "above_valence_band_eV": 1.3, "below_conduction_band_eV": 7.32}, {"charges": "0/-1", "above_valence_band_eV": 3.1, "below_conduction_band_eV": 5.51}]}, "ground_state": {"method": "r²SCAN", "program": "our DFT code", "energy_above_hull_meV_per_atom": 0, "magnetic_order": "none"}, "notes_on_the_results": {"notes": ["VASP then ran HSE06 on three of the defect's structures and on the perfect cell, with the atoms held. Those are the states that were stable in r²SCAN or might become so, and the hybrid hasn't tested any other charge. The valence-band top is the perfect cell's highest level, moved by r²SCAN's step from its k-point to the true top, and the gap of 8.6 eV is HSE06's by our DFT code. These values leave out spin–orbit coupling, which narrows the ground state's gap by 0.15 eV.", "As the Fermi level rises through the gap, the defect's charge goes from +1 to 0, then −1. (+1/0) lies 1.30 eV above the valence-band top and 7.32 eV below the conduction-band bottom. (0/−1) lies 3.10 eV above the valence-band top and 5.51 eV below the conduction-band bottom.", "Counting from the valence-band top, the study from r²SCAN's energies, in the same gap, has (+1/0) at 1.44 eV; (0/−1) at 3.28 eV.", "At a charge of −1, it has 1 Ta at 1.93 Å. At a charge of 0, with one unpaired electron and 93% of the atoms' spin on two F, it has 2 F at 1.94 to 2.29 Å and 1 Ta at 2.07 Å, and one F atom has moved 0.8 Å away from it. At a charge of +1, it has 2 F at 1.70 Å.", "At a charge of 0, HSE06 leaves a force of 0.8 eV/Å, net of any in the perfect cell, on an atom, so that state might gain up to some tenths of an eV by relaxing.", "In the study in r²SCAN, the last hole at a charge of +1 is bound hardly more deeply, if at all, than one that traps itself in the perfect crystal, which gains 2.19 eV with its self-interaction avoided. So it may belong or pass to the host, and that charge may not be stable. HSE06 often makes so wide a gap too narrow, by a few tenths of an eV or, in the widest, by over 2 eV, so levels may lie further from one edge or both than is given, and one just inside the true gap may be missed."], "on_the_method": {"known_error": "This sort of defect wasn't checked systematically, but donors' levels deeper than 0.1 eV were 0.3 eV from measured ones on average, and anion vacancies' 0.5 eV."}}, "run_times": {"this_property": ["Our DFT code, r²SCAN single point (8 atoms, 98 k-points): 5 s on 4 vCPUs (AMD EPYC).", "Our DFT code, HSE06 single point with band energies (8 atoms, 4×4×4 k-mesh, bands at 1 k-point): 12 s on 16 vCPUs (AMD EPYC).", "Our DFT code, r²SCAN single point with band energies (8 atoms, 6×6×6 k-mesh, bands at 4 k-points): 6 s on 4 vCPUs (AMD EPYC).", "Our DFT code, r²SCAN DFPT Γ-point phonons, permittivity and Born charges with their ground state (8 atoms, 98 k-points, further k-points of its own for the field's response): 13 s on 16 vCPUs (AMD EPYC).", "pydefect, finite-size charge corrections, 11 runs: 2 to 3 s each on 4 vCPUs, summing to 26 s.", "Its runs, timed or not, include those on the perfect crystal, and the semilocal search for the defect's structures."]}}